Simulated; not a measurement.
{"formula": "FeCo5Al4", "space_group": "P4/mmm", "property": "optical response and colour of a metal", "method": {"name": "r²SCAN", "program": "dft", "known_error": "In our tests on 21 metals, its reflectance near 633 nm missed the measured one by 4 percentage points in the median, but by 19 to 28 in copper, TiN and AuAl₂, and in an earlier test by 38 in VN."}, "notes": ["The spectrum is that of independent particles, without local fields or spin–orbit coupling. The free electrons' damping isn't calculated, but taken as 0.1 eV. The transitions between bands are smeared by 0.1 eV, and their lifetimes, which would smooth peaks and dips, are left out.", "A reflectance is a flat surface's at normal incidence, and the colour is that of its mirror reflection in daylight. They and ε are means over polarisations. The film is free-standing and has that mean ε, and the sunlight is AM1.5G. The sphere is far smaller than the wavelength, and a value for a range is a mean over photon energy.", "These are the figures of the magnetic order that is given, and can change much with that order. The plasma energy and colour can be far off if the moments are false.", "The lowest plasmon is taken as the first energy at which ε₁ rises through zero with an ε₂ under 2, or under 5 if that zero is sharp. The strongest peak of energy loss can lie far higher. Over 8 eV ε₁ often grazes zero, so the plasmon can be many eV wide, and another zero could have counted. Its energy hasn't been tested against measurement.", "The remaining notes are on the crystal's structure and ground state.", "r²SCAN puts the magnetic metals Cr, Fe and Co too low in energy beside many of their compounds, so one that has been made can seem unstable, most of all where that element is among its competing phases.", "r²SCAN can give a metal moments that are too large, or that the real one lacks, and can choose the wrong order."], "structure": {"cell": {"a": 2.829, "c": 14.227}, "sites": [["Fe", "1a", 0, 0, 0], ["Co", "1d", 0.5, 0.5, 0.5], ["Co", "2h", 0.5, 0.5, 0.0969], ["Co", "2h", 0.5, 0.5, 0.301], ["Al", "2g", 0, 0, 0.1998], ["Al", "2g", 0, 0, 0.4007]], "relaxed_in": "r²SCAN", "starting_structure": "a calculated one from the Alexandria database"}, "values": {"unscreened_plasma_energy_of_free_electrons_eV": 3.76, "least_unscreened_plasma_energy_over_polarisations_eV": 2.86, "polarisation_of_plasmon_and_onset": "across c", "lowest_plasmon_eV": 18.62, "interband_onset_eV": null, "reflectance_percent": {"450 nm": 50, "550 nm": 52, "633 nm": 51, "650 nm": 51}, "permittivity_at_633_nm": {"ε1": 3.6, "ε2": 20}, "interband_ε2": {"0.5 eV": 49, "0.75 eV": 36, "1 eV": 25, "1.25 eV": 25, "1.5 eV": 21, "2 eV": 19, "3 eV": 13, "5 eV": 8.6}, "colour_CIELAB": {"L*": 77, "a*": 0, "b*": 2, "C*": 2}, "sunlight_absorbed_by_an_opaque_piece_percent": 46, "daylight_through_a_10_nm_film_percent": 24, "width_of_hyperbolic_range_eV": 0.0, "absorption_of_a_small_sphere_in_water_um2_per_um3": {"400 to 700 nm": 15, "700 to 1350 nm": 6.0}, "mean_interband_ε2_from_800_to_2500_nm": 30}, "ground_state": {"method": "r²SCAN", "program": "dft", "energy_above_hull_meV_per_atom": 16, "magnetic_order": "ferromagnetic"}, "notes_on_the_results": {"notes": ["The free electrons' plasma energy is 3.76 eV (4.1 across c and 2.9 along c). The plasmon is given for light polarised across c, where the crystal conducts best. That polarisation's ε₁ first rises through zero at 0.94 eV, but with an ε₂ of 26 that is too damped to count as a plasmon. The lowest zero that is sharp, or has little loss, is the plasmon at 18.62 eV.", "Up to 8 eV, the mean ε₂ of the transitions between bands has a local peak of 10 at 5.4 eV. For light polarised across c, the ε₂ of the transitions between bands is already over 1 at 0.3 eV, the lowest energy that is looked at, so no onset is given. A clear window, in which it stays under 1 just above the plasmon, is looked for only where the plasmon lies under 5 eV.", "The absorption of a small sphere of it in water has no strong, clear peak between 0.5 and 5 eV, but rises to 37 μm² per μm³ by 5 eV. The sphere's plasmon needs ε₁ near −3.5 and a small ε₂.", "From 2.62 eV to 3.02 eV, ε₁ is negative for one polarisation and positive for another, and that is the widest of several such stretches. But to count as hyperbolic it has to be larger in size than ε₂ in both, and no such range is 0.05 eV wide. Within that stretch it comes nearest at 2.81 eV, where ε is −2.6 + 15i across c and 1.9 + 14i along c."]}, "run_times": {"this_property": ["r²SCAN single point with independent-particle optics (10 atoms, 864 k-points, 68 empty bands, spin-polarised): 6.5 min on 16 vCPUs (AMD EPYC)."]}}